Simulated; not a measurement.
{"formula": "C10H6Cl2N2S2", "space_group": "P-1", "property": "spin–orbit splittings at the band edges", "method": {"name": "r²SCAN with spin–orbit coupling", "program": "dft", "known_error": "In our tests on 11 semiconductors with no atom heavier than tellurium, r²SCAN's split-off energies were typically 5% under the measured ones (in Carrier and Wei, arXiv:cond-mat/0403409), while its gaps are usually too narrow, and its spin splittings have had only one test against measurement (Sakano et al., arXiv:1205.3005)."}, "notes": ["The bands, and so the gap, were made self-consistent with spin–orbit coupling, with no atom moved.", "The crystal has an inversion, which with time reversal keeps every level twofold, so no band's spins are split.", "Coordinates of k are in the reciprocal axes of the conventional cell.", "The remaining notes are on the crystal's structure and ground state.", "In a crystal of molecules, the gap in r²SCAN+rVV10 was typically 35 to 45% narrower than by G₀W₀ in our tests."], "structure": {"cell": {"a": 6.175, "b": 7.241, "c": 12.354, "alpha": 92.78, "beta": 99.25, "gamma": 99.7}, "sites": [["C", "2i", 0.0782, 0.4712, 0.1072], ["C", "2i", 0.0962, 0.0689, 0.914], ["C", "2i", 0.1211, 0.9001, 0.2652], ["C", "2i", 0.1394, 0.9903, 0.0989], ["C", "2i", 0.1546, 0.5721, 0.9358], ["C", "2i", 0.1672, 0.6541, 0.7671], ["C", "2i", 0.197, 0.8689, 0.3816], ["C", "2i", 0.2348, 0.5432, 0.0445], ["C", "2i", 0.2373, 0.0624, 0.0122], ["C", "2i", 0.2645, 0.7201, 0.671], ["H", "2i", 0.0721, 0.7763, 0.4159], ["H", "2i", 0.1572, 0.7966, 0.6188], ["H", "2i", 0.3541, 0.8174, 0.3919], ["H", "2i", 0.4117, 0.5735, 0.0772], ["H", "2i", 0.4151, 0.1142, 0.0249], ["H", "2i", 0.4296, 0.8046, 0.6981], ["N", "2i", 0.2552, 0.9688, 0.2008], ["N", "2i", 0.2865, 0.6417, 0.8621], ["S", "2i", 0.1214, 0.4175, 0.2429], ["S", "2i", 0.1631, 0.1464, 0.7912], ["Cl", "2i", 0.2535, 0.092, 0.4643], ["Cl", "2i", 0.2995, 0.5211, 0.5841]], "relaxed_in": "r²SCAN+rVV10", "starting_structure": "a measured one from the Crystallography Open Database"}, "values": {"r²SCAN_gap_without_the_coupling_eV": 2.54, "r²SCAN_gap_with_the_coupling_eV": 2.54, "valence_top_at": "zone-boundary point k = (0.5, 0, 0)", "conduction_bottom_at": "zone-boundary point k = (0, 0, 0.5)", "valence_spin_splitting_meV": 0, "valence_spin_splitting_coefficient_α_eV_Å": 0, "conduction_spin_splitting_meV": 0, "conduction_spin_splitting_coefficient_α_eV_Å": 0}, "ground_state": {"method": "r²SCAN+rVV10", "program": "dft", "energy_above_hull_meV_per_atom": 277, "magnetic_order": "none"}, "notes_on_the_results": {"notes": ["Without the coupling, neither edge is a threefold level that lies clear of the other bands, so no split-off energy is given."]}, "run_times": {"this_property": ["r²SCAN single point, 2 runs (44 atoms): 7 s (24 k-points) and 14 s (80 k-points) on 16 vCPUs (AMD EPYC).", "r²SCAN single point with band energies, 2 runs (44 atoms, 24 k-points): 9 s (bands at 29 k-points) and 20 s (bands at 81 k-points) on 16 vCPUs (AMD EPYC).", "r²SCAN+SOC single point with band energies (44 atoms, 24 k-points, with a search for the band edges over many further k-points): 22 s on 16 vCPUs (Intel Xeon).", "Together these used 19 vCPU-minutes."]}}